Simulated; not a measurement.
{"formula": "Rh5IrPt2", "space_group": "I4/mmm", "property": "optical response and colour of a metal", "method": {"name": "r²SCAN", "program": "dft", "known_error": "In our tests on 21 metals, its reflectance near 633 nm missed the measured one by 4 percentage points in the median, but by 19 to 28 in copper, TiN and AuAl₂, and in an earlier test by 38 in VN."}, "notes": ["The spectrum is that of independent particles, without local fields or spin–orbit coupling. The free electrons' damping isn't calculated, but taken as 0.1 eV. The transitions between bands are smeared by 0.1 eV, and their lifetimes, which would smooth peaks and dips, are left out.", "A reflectance is a flat surface's at normal incidence, and the colour is that of its mirror reflection in daylight. They and ε are means over polarisations. The film is free-standing and has that mean ε, and the sunlight is AM1.5G. The sphere is far smaller than the wavelength, and a value for a range is a mean over photon energy.", "The lowest plasmon is taken as the first energy at which ε₁ rises through zero with an ε₂ under 2, or under 5 if that zero is sharp."], "values": {"unscreened_plasma_energy_of_free_electrons_eV": 7.43, "least_unscreened_plasma_energy_over_polarisations_eV": 6.7, "polarisation_of_plasmon_and_onset": "across c", "lowest_plasmon_eV": null, "interband_onset_eV": null, "reflectance_percent": {"450 nm": 76, "550 nm": 80, "633 nm": 81, "650 nm": 81}, "permittivity_at_633_nm": {"ε1": -33, "ε2": 31}, "interband_ε2": {"0.5 eV": 244, "0.75 eV": 102, "1 eV": 66, "1.25 eV": 50, "1.5 eV": 42, "2 eV": 29, "3 eV": 15, "5 eV": 4.0}, "plasmonic_quality_−ε1/ε2_at_633_nm": 1.1, "colour_CIELAB": {"L*": 92, "a*": -1, "b*": 3, "C*": 3}, "sunlight_absorbed_by_an_opaque_piece_percent": 17, "daylight_through_a_10_nm_film_percent": 11, "width_of_hyperbolic_range_eV": 0.0, "absorption_of_a_small_sphere_in_water_um2_per_um3": {"400 to 700 nm": 6.9, "700 to 1350 nm": 1.4}, "mean_interband_ε2_from_800_to_2500_nm": 84}, "structure": {"cell": {"a": 3.833, "c": 15.425}, "sites": [["Rh", "2a", 0, 0, 0], ["Rh", "8g", 0, 0.5, 0.1204], ["Ir", "2b", 0, 0, 0.5], ["Pt", "4e", 0, 0, 0.2492]], "relaxed_in": "r²SCAN", "starting_structure": "a calculated one from the Alexandria database"}, "ground_state": {"method": "r²SCAN", "program": "dft", "energy_above_hull_meV_per_atom": 3, "magnetic_order": "none"}, "notes_on_the_results": {"notes": ["The free electrons' plasma energy is 7.43 eV (7.8 across c and 6.7 along c). The plasmon is given for light polarised across c, where the crystal conducts best. That polarisation's ε₁ first rises through zero at 8.74 eV, but with an ε₂ of 2.1 that is too damped to count as a plasmon. With such a loss a zero counts only if its width is under a fifth of its energy, and this one's width is 4.00 eV. That polarisation has no plasmon up to 24 eV.", "For light polarised across c, the ε₂ of the transitions between bands is already over 1 at 0.3 eV, the lowest energy that is looked at, so no onset is given.", "The absorption of a small sphere of it in water has no strong, clear peak between 0.5 and 5 eV, but rises to 93 μm² per μm³ by 5 eV. The sphere's plasmon needs ε₁ near −3.5 and a small ε₂."]}, "run_times": {"this_property": ["r²SCAN single point with independent-particle optics (8 atoms, 512 k-points, 149 bands, k·p interpolation between the k-points): 2.2 min on 4 vCPUs (AMD EPYC)."]}}